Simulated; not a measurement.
{"formula": "BiFe2CmO6", "space_group": "Pmc2_1", "property": "electric field gradients and quadrupole couplings", "method": {"name": "r²SCAN+U (U = 2.5 eV on Fe)", "program": "dft", "known_error": "In our tests on 74 crystals, none a known magnet or with a U, 83 quadrupole couplings lay typically 10% from the measured ones, but small ones can be far off, and in four salts with nearly degenerate d orbitals Fe's Mössbauer splittings were mostly 1.6 to 3 times too large."}, "notes": ["The gradients are for atoms at rest. Vzz is the tensor's principal value of largest size. A coupling is the size of eQVzz/h, for the isotope's tabulated quadrupole moment Q (Stone, IAEA, INDC(NDS)-0833, 2021, and for Bi arXiv:2503.19488). A site's number counts its element's sites in the structure's order. The gradients are calculated with harder PAW data than usual, which can change the gradients at elements other than Bi by about a tenth.", "Spin–orbit coupling is left out, which can move the gradients at and beside Bi and Cm. In our tests it moved some heavy elements' by next to nothing, and Bi's in Bi₂Se₃ by over half.", "The remaining notes are on the crystal's structure and ground state.", "Nearly all the compounds of Cm from which the hull is built are copies of like elements' compounds, so a missing competing phase is likelier than usual.", "In our tests on oxides, the gap in r²SCAN with a U missed measured ones by 0.5 eV on average, and was about as often too wide as too narrow.", "With spin–orbit coupling a gap in r²SCAN+U is usually too narrow, so it needn't be nearer the real one than the gap without.", "r²SCAN+U can choose the wrong magnetic order, or give one to a crystal that really has none."], "caution": "Some of these results are doubtful; see the notes after them.", "values": {"sites": {"Bi": {"Vzz_1e21_V_per_m2": -15.7, "asymmetry": 0.05, "Vzz_axis": "at 43° to its shortest bond (to O)", "isotope": "209Bi", "quadrupole_coupling_size_MHz": 160, "highest_NQR_line_MHz": 26.7}, "Fe": {"Vzz_1e21_V_per_m2": 0.58, "asymmetry": 0.75}, "Cm": {"Vzz_1e21_V_per_m2": null}, "O1": {"Vzz_1e21_V_per_m2": -3.22, "asymmetry": 0.02, "isotope": "17O", "quadrupole_coupling_size_MHz": 1.99, "highest_NQR_line_MHz": 0.597}, "O2": {"Vzz_1e21_V_per_m2": 4.1, "asymmetry": 0.2, "isotope": "17O", "quadrupole_coupling_size_MHz": 2.54, "highest_NQR_line_MHz": 0.756}, "O3": {"Vzz_1e21_V_per_m2": -2.39, "asymmetry": 0.84, "isotope": "17O", "quadrupole_coupling_size_MHz": 1.48, "highest_NQR_line_MHz": 0.402}, "O4": {"Vzz_1e21_V_per_m2": 3.97, "asymmetry": 0.74, "isotope": "17O", "quadrupole_coupling_size_MHz": 2.46, "highest_NQR_line_MHz": 0.678}}}, "structure": {"cell": {"a": 7.797, "b": 5.43, "c": 5.643}, "sites": [["Bi", "2a", 0, 0.2412, 0], ["Fe", "4c", 0.2516, 0.2508, 0.4546], ["Cm", "2b", 0.5, 0.2647, 0.8987], ["O", "2a", 0, 0.3468, 0.4294], ["O", "2b", 0.5, 0.1555, 0.4844], ["O", "4c", 0.206, 0.0575, 0.7616], ["O", "4c", 0.3025, 0.4529, 0.1626]], "relaxed_in": "r²SCAN+U (U = 2.5 eV on Fe)", "starting_structure": "a guess, made by putting other elements into another crystal's structure, with its cell estimated from like compounds, by learned potentials and a fit to DFT's volumes"}, "ground_state": {"method": "r²SCAN+U", "program": "dft", "energy_above_hull_meV_per_atom": 17, "magnetic_order": "antiferromagnetic"}, "notes_on_the_results": {"notes": ["In 10²¹ V/m², Vzz comes out as −25.4 (asymmetry 0.31) at Cm. That isn't given as a value, since the f shell may be partly filled, and this calculation can't be relied on for which of its orbitals are filled.", "Among the atoms of Bi, Vzz lies along 2 different directions.", "By Löwdin's projections, Bi's p orbital along the axis of Vzz holds 0.55 electrons, and the two across it 0.53 each on average. These counts move charge from anions to cations, so they compare only between sites with like neighbours, and to about 0.03 electron. In our tests an imbalance of under 0.2 electron followed the gradient poorly.", "The gradients are those of the magnetic state, whose order, uneven filling of the orbitals or slight distortion can give a site a gradient or an asymmetry that the structure's symmetry forbids. Where it makes a site's atoms differ, the largest is given. Vzz runs from +0.55 to +0.58 at Fe. An NQR line leaves out the hyperfine field of that order, which would split it.", "Where the asymmetry is near 1, Vzz's sign and axis say little."]}, "run_times": {"this_property": ["r²SCAN+U single point with electric field gradients (20 atoms, 160 k-points, spin-polarised, 800 eV cutoff): 10 min on 16 vCPUs (Intel Xeon).", "r²SCAN+U single point (20 atoms, 160 k-points, spin-polarised): 3.4 min on 16 vCPUs (Intel Xeon).", "Together these used 3.6 vCPU-hours."]}}